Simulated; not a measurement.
{"formula": "CdZn2O3", "space_group": "Cc", "property": "large polarons", "method": {"name": "r²SCAN, by Fröhlich's model and Feynman's solution of it, from the band masses, the Born charges and the vibrations at Γ", "program": "dft", "known_error": "In our tests on six simple semiconductors and halides, the electrons' coupling lay within 20% of the value that follows from measurements in five (listed by Devreese, arXiv:cond-mat/0004497) and was half of it in CuCl (whose measured phonon we took from memory), and holes, edges of d or f bands and compounds of Pb, Bi or Po weren't tested."}, "notes": ["Masses are in electron masses, at the polar phonons' energy from each band edge, and α is the Fröhlich coupling. The model leaves out short-range forces, which can trap a carrier whatever its α.", "The remaining notes are on the crystal's structure and ground state.", "The gap of an oxide of Zn, Cd, In or tetravalent Sn in r²SCAN is often half the real one."], "caution": "Some of these results are doubtful; see the notes after them.", "structure": {"cell": {"a": 5.761, "b": 10.081, "c": 5.713, "beta": 108.58}, "sites": [["Cd", "4a", 0, 0.0876, 0], ["Zn", "4a", 0.0004, 0.4176, 0.0068], ["Zn", "4a", 0.0017, 0.2558, 0.508], ["O", "4a", 0.0987, 0.4189, 0.3716], ["O", "4a", 0.1405, 0.2671, 0.8741], ["O", "4a", 0.1429, 0.0986, 0.403]], "relaxed_in": "r²SCAN", "starting_structure": "a calculated one from the Alexandria database"}, "values": {"electron_frohlich_coupling": 0.456, "electron_polaron_binding_meV": 29, "electron_polaron_mass_m_e": 0.14, "hole_frohlich_coupling": 1.57, "hole_polaron_binding_meV": 99, "hole_polaron_mass_m_e": 2.2, "mean_longitudinal_polar_phonon_meV": 62}, "ground_state": {"method": "r²SCAN", "program": "dft", "energy_above_hull_meV_per_atom": 47, "magnetic_order": "none"}, "notes_on_the_results": {"notes": ["ε∞ is 5.57 and ε₀ is 10.8, and 1/ε∞ − 1/ε₀, as a mean over directions, is 0.0864. The longitudinal polar modes that screen most lie at about 63 meV.", "Electrons, at Γ: the conductivity mass is 0.13, and α uses ⟨√m⟩² = 0.13. Summed over the polar modes, α is 0.46, and with a mean phonon of 62 meV the length √(ħ/2mω) is 22.0 Å. The polaron is bound by 28.5 meV, and its mass is 0.14.", "Holes, at Γ: the conductivity mass is 1.6, and α uses ⟨√m⟩² = 1.5, over 3 bands. Summed over the polar modes, α is 1.57, and with a mean phonon of 62 meV the length √(ħ/2mω) is 6.4 Å. The polaron is bound by 99.4 meV, and its mass is 2.2. The bands' mixing, which is left out, would make the polaron heavier. By direction and band, the masses run from about 0.14 to 3.9 or more, so one mass stands for them only roughly.", "With so narrow a calculated gap, ε∞ and a light band's mass can be far off, and the polarons' values with them."]}, "run_times": {"this_property": ["r²SCAN DFPT Γ-point phonons, permittivity and Born charges with their ground state (12 atoms, 294 k-points, further k-points of its own for the field's response): 6.1 min on 16 vCPUs (AMD EPYC).", "r²SCAN single point with band energies (12 atoms, 135 k-points, bands at 105 k-points): 11 s on 16 vCPUs (AMD EPYC).", "Together these used 1.7 vCPU-hours."]}}